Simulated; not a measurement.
{"formula": "NiGa2O4", "space_group": "P4_122", "property": "relaxed structure and formation energy", "method": {"name": "r²SCAN+U (U = 2.4 eV on Ni)", "program": "dft", "known_error": "On oxides and halides with a U in our tests, it missed measured formation enthalpies by 0.03 eV per atom and volumes by 1% on average. Its competing phases and elements may have used any of our builds. Put on one zero, their energies agreed within 0.13 meV per atom in nine of ten, but about one magnetic run in fifty ended in another state."}, "notes": ["A learned potential took the relaxation's first steps, and DFT finished it. No distortion of lower symmetry was looked for, except any that an order of spins or orbitals brings, so the crystal may be unstable against one.", "The hull is built from a list of measured and predicted phases of these elements, in the same method. Most of those were relaxed by a learned potential and then loosely by DFT, which in a few left the potential's cell as it was.", "The energies of the metals with a U, and of O₂, F₂ and Cl₂, each have a shift that is fitted to measured formation enthalpies.", "A label such as Ga1 counts that element's sites, in the structure's order.", "The formation energy is relative to Ni's fitted energy, α-Ga and O₂'s fitted energy.", "Its gap is called direct or indirect in the zone of the magnetic cell, which is twice as large as the crystal's primitive cell and folds its bands.", "In our tests on oxides of divalent Mn or Ni, the gap in r²SCAN with a U was mostly too narrow, by up to 1.8 eV.", "r²SCAN+U can choose the wrong magnetic order, or give one to a crystal that really has none."], "values": {"formation_energy_eV_per_atom": -1.951, "energy_above_hull_meV_per_atom": 0, "band_gap_eV": 2.58, "gap_is_direct": false, "least_direct_gap_eV": 2.64, "density_g_per_cm3": 6.16, "volume_Å3_per_atom": 10.09, "magnetic_order": "antiferromagnetic", "kind_of_order_is_decided_in_this_method": true, "net_moment_μB_per_formula_unit": 0.0, "dimensions_of_bonding": 3, "is_polar": false, "nearest_neighbours_Å": {"Ga–O": 1.86, "Ni–O": 2.04}, "neighbours": {"Ni": "6 O (2 at 2.04, 2 at 2.06 and 2 at 2.07 Å) [NiO₆ octahedron, angles 85 to 96°]", "Ga1": "6 O (2 at 1.96, 2 at 1.99 and 2 at 2.01 Å) [GaO₆ octahedron, angles 84 to 94°]", "Ga2": "4 O (2 at 1.86 and 2 at 1.89 Å) [GaO₄ tetrahedron]", "O1": "2 Ga at 1.86 and 1.96 Å and 2 Ni at 2.04 and 2.06 Å", "O2": "3 Ga (1 at 1.89, 1 at 1.99 and 1 at 2.01 Å) and 1 Ni at 2.07 Å"}, "shortest_distances_of_other_pairs_Å": {"Ni–Ni": 2.89, "Ni–Ga": 2.91, "Ga–Ga": 2.97}, "lowest_mixture_of_other_formulas": [{"formula": "Ga2O3", "space_group": "C2/m", "share_of_atoms": 0.714, "formation_energy_eV_per_atom": -2.176, "structure_is_from": "the Materials Project"}, {"formula": "NiO", "space_group": "Fm-3m", "share_of_atoms": 0.286, "formation_energy_eV_per_atom": -1.234, "structure_is_from": "the Materials Project"}], "energy_above_that_mixture_meV_per_atom": -45}, "measured": ["Measured on NiGa2O4 (alloy, Fd-3m): band gap 3.8 eV (film, spectroscopic ellipsometry)."], "structure": {"cell": {"a": 5.85, "c": 8.252}, "sites": [["Ni", "4a", 0, 0.2445, 0], ["Ga", "4b", 0.5, 0.242, 0], ["Ga", "4c", 0.2536, 0.2536, 0.375], ["O", "8d", 0.0104, 0.2589, 0.7503], ["O", "8d", 0.259, 0.4862, 0.9901]], "relaxed_in": "r²SCAN+U (U = 2.4 eV on Ni)", "before_relaxation": {"source": "a calculated one from the Open Quantum Materials Database", "space_group": "P4_122", "cell": {"a": 5.859, "c": 8.28}, "sites": [["Ni", "4a", 0, 0.2438, 0], ["Ga", "4b", 0.5, 0.2412, 0], ["Ga", "4c", 0.2528, 0.2528, 0.375], ["O", "8d", 0.0106, 0.2564, 0.7522], ["O", "8d", 0.2568, 0.4855, 0.9909]]}}, "notes_on_the_results": {"notes": ["Through its 6 O, Ni shares edges with 2 Ni and 4 Ga, and corners with 6 Ga. Through its 6 O, Ga1 shares edges with 4 Ni and 2 Ga, and corners with 6 Ga (Ga–O–Ga 124 to 126°). Through its 4 O, Ga2 shares corners with 6 Ni and 6 Ga (Ga–O–Ga 124 to 126°).", "Another structure of this formula, one from the Materials Project in space group Imma, lies 7 meV per atom above the crystal.", "The relaxed crystal is itself among the listed phases, one from OQMD.", "Occupations of the d shells' natural orbitals, out of 1 for each spin, with U = 2.4 eV on Ni: Ni, majority 1.00 × 4, 0.99 and minority 1.00 × 2, 0.99, 0.15 × 2."]}, "run_times": {"relaxation_and_ground_state": ["The learned potential PET-OMat, first guess at the structure, which DFT may not use (28 atoms): 10 s on 4 vCPUs (AMD EPYC).", "r²SCAN+U single point, 5 runs (28 atoms): from 13 s (36 k-points, light settings) to 30 s (36 k-points, spin-polarised) on 4 vCPUs (AMD EPYC), summing to 1.7 min.", "r²SCAN+U single point, 9 runs (spin-polarised): from 11 s (56 atoms, 16 k-points, light settings) to 35 s (56 atoms, 96 k-points) on 16 vCPUs (AMD EPYC), summing to 2.8 min.", "r²SCAN+U relaxation (28 atoms, 36 k-points, spin-polarised, 5 steps): 18 s on 16 vCPUs (AMD EPYC).", "r²SCAN+U single point with band energies, 3 runs (56 atoms, 96 k-points, spin-polarised): from 89 s (bands at 28 k-points) to 2.0 min (bands at 53 k-points) on 16 vCPUs (AMD EPYC), summing to 5.0 min.", "Together these used 2.3 vCPU-hours."]}}